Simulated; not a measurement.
{"formula": "Y4IrGa3", "space_group": "Pmm2", "property": "Bader charges", "method": {"name": "r²SCAN, with Bader's analysis of the density", "program": "our DFT code", "known_error": "In our tests on over 100 crystals, our DFT code's and VASP's mean charges of an element differed by 0.01 e in the median, and by about 0.3 e at most, in perchlorates, where our DFT code's match a calculation with all the electrons."}, "notes": ["Sites are numbered by element in the order of the structure's list, and are given only where an element's atoms differ by 0.05 e or more.", "A Bader charge is not an oxidation state: in a salt it's usually smaller, and in an alloy it also counts how the atoms share the space.", "Our own script averages the atoms' charges, and gives any maximum of the density on a bond between two like atoms of a non-metal or metalloid to those atoms.", "Electrons between the atoms, as in an electride, count as an atom's unless the density has a maximum there.", "The values leave out spin–orbit coupling."], "values": {"mean_charges_e": {"Y": 1.59, "Ir": -2.27, "Ga": -1.36}, "charges_of_unlike_sites_e": {"Y1": 1.59, "Y2": 1.55, "Y3": 1.58, "Y4": 1.64, "Ga1": -1.11, "Ga2": -1.48, "Ga3": -1.51}, "mean_basin_volumes_Å3": {"Y": 17.3, "Ir": 32.6, "Ga": 28.0}}, "structure": {"cell": {"a": 4.161, "b": 4.173, "c": 10.687}, "sites": [["Y", "1a", 0, 0, 0], ["Y", "1b", 0, 0.5, 0.2959], ["Y", "1c", 0.5, 0, 0.5207], ["Y", "1d", 0.5, 0.5, 0.7906], ["Ir", "1a", 0, 0, 0.7233], ["Ga", "1b", 0, 0.5, 0.5803], ["Ga", "1c", 0.5, 0, 0.2273], ["Ga", "1d", 0.5, 0.5, 0.0802]], "relaxed_in": "r²SCAN", "starting_structure": "a calculated one from the Alexandria database"}, "ground_state": {"method": "r²SCAN", "program": "our DFT code", "energy_above_hull_meV_per_atom": 36, "magnetic_order": "none"}, "run_times": {"this_property": ["Our DFT code, r²SCAN single point with Bader charges (8 atoms, 486 k-points): 57 s on 4 vCPUs (AMD EPYC)."]}}